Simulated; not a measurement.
{"formula": "TlNiF3", "space_group": "P6_3/mmc", "property": "electronic permittivity and Born charges", "method": {"name": "HSE06 perturbation theory, with the ions held, on the structure from r²SCAN+U (U = 2.4 eV on Ni), in its magnetic order", "program": "dft", "known_error": "In our tests of HSE06 on 15 magnetic insulators, beside four in which it gave no value or didn't finish, the electronic permittivity was typically 6% from the measured one, and no crystal's mean error was much over 10%, except in two compounds of Eu, whose values were 20 and 51% too high."}, "notes": ["The indices and the reflectance, at normal incidence, hold well below the gap and above the vibrations, and the polarisability is by Clausius and Mossotti's relation. A single permittivity is a mean over directions, and the single index and the reflectance follow from the mean electronic permittivity. The principal indices are listed lowest first, and the birefringence is their spread.", "Tensors have x along a and y in the plane of a and b, and a Born tensor is that of the atom at its site's listed position, with a row for each direction of the field. An element's sites are numbered in the structure's order.", "The structure's stability wasn't tested in HSE06.", "The values leave out spin–orbit coupling.", "The remaining notes are on the crystal's structure and ground state.", "In our tests on five chlorides and bromides, the gap in r²SCAN with a U was up to 1.5 eV too narrow. We have tested no fluoride, whose gap may be several eV too narrow.", "r²SCAN+U can choose the wrong magnetic order, or give one to a crystal that really has none."], "structure": {"cell": {"a": 5.857, "c": 14.327}, "sites": [["Tl", "2b", 0, 0, 0.25], ["Tl", "4f", "1/3", "2/3", 0.0949], ["Ni", "2a", 0, 0, 0], ["Ni", "4f", "1/3", "2/3", 0.6545], ["F", "6h", 0.5183, 0.0366, 0.25], ["F", "12k", 0.1658, 0.3316, 0.5794]], "relaxed_in": "r²SCAN+U (U = 2.4 eV on Ni)", "starting_structure": "a calculated one from the Materials Cloud three-dimensional crystals database, as copied in the data set Massive Atomic Diversity"}, "values": {"electronic_permittivity": 3.14, "refractive_index": 1.77, "principal_refractive_indices": [1.77, 1.774, 1.774], "birefringence": 0.004, "reflectance_below_the_gap": 0.078, "electronic_polarisability_Å3_per_formula_unit": 7.05, "electronic_permittivity_tensor": [[3.15, 0, 0], [0, 3.15, 0], [0, 0, 3.13]], "born_charges_e": [{"site": "Tl1", "mean": 1.83, "tensor": [[1.87, 0, 0], [0, 1.87, 0], [0, 0, 1.74]]}, {"site": "Tl2", "mean": 1.84, "tensor": [[1.87, 0, 0], [0, 1.87, 0], [0, 0, 1.77]]}, {"site": "Ni1", "mean": 2.38, "tensor": [[2.37, 0, 0], [0, 2.37, 0], [0, 0, 2.39]]}, {"site": "Ni2", "mean": 2.26, "tensor": [[2.21, 0, 0], [0, 2.21, 0], [0, 0, 2.35]]}, {"site": "F1", "mean": -1.36, "tensor": [[-1.26, 0, 0], [0, -1.4, 0], [0, 0, -1.43]]}, {"site": "F2", "mean": -1.38, "tensor": [[-1.27, 0, 0], [0, -1.53, -0.21], [0, -0.22, -1.35]]}]}, "ground_state": {"method": "r²SCAN+U", "program": "dft", "energy_above_hull_meV_per_atom": 0, "magnetic_order": "ferrimagnetic"}, "run_times": {"this_property": ["HSE06 single point (30 atoms, 9 k-points, spin-polarised): 26 s on 16 vCPUs (AMD EPYC).", "HSE06 DFPT permittivity and Born charges with their ground state (30 atoms, 9 k-points, further k-points of its own for the field's response, spin-polarised): 4.7 min on 32 vCPUs (AMD EPYC).", "Together these used 2.6 vCPU-hours."]}}